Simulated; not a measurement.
{"formula": "Y2CuTiS5", "space_group": "Cmc2_1", "property": "altermagnetism and spin splitting", "method": {"name": "r²SCAN", "program": "dft", "known_error": "Its classing of a given order agreed with a second analysis for all 137 antiferromagnets in our tests, so it is as sure as the calculated order and structure."}, "notes": ["These values belong to the calculated collinear order, which may well not be the real one, and another order would have others.", "The remaining notes are on the crystal's structure and ground state.", "r²SCAN can choose the wrong magnetic order, or give one to a crystal that really has none."], "caution": "The crystal's structure or ground state is in some doubt; see the notes after the results.", "values": {"is_altermagnet": false, "largest_spin_moment_within_a_sphere_μB": 0.66, "best_other_order_less_best_altermagnet_meV_per_magnetic_atom": -45}, "structure": {"cell": {"a": 3.751, "b": 16.056, "c": 11.198}, "sites": [["Y", "4a", 0, 0.1131, 0], ["Y", "4a", 0, 0.1287, 0.3832], ["Cu", "4a", 0, 0.4352, 0.2418], ["Ti", "4a", 0, 0.1915, 0.6773], ["S", "4a", 0, 0.0488, 0.6343], ["S", "4a", 0, 0.2879, 0.0249], ["S", "4a", 0, 0.3064, 0.3327], ["S", "4a", 0, 0.3513, 0.6861], ["S", "4a", 0, 0.4967, 0.9155]], "relaxed_in": "r²SCAN", "starting_structure": "a calculated one from the Alexandria database"}, "ground_state": {"method": "r²SCAN", "program": "dft", "energy_above_hull_meV_per_atom": 67, "magnetic_order": "antiferromagnetic"}, "notes_on_the_results": {"notes": ["In the calculated order, spins are opposed in all of the Ti–Ti pairs at 3.75 Å. The real crystal's pattern can be another.", "It isn't an altermagnet, since a translation takes one spin's atoms to the other's, which makes the two spins' bands the same at every k-point. Of the orders that were searched, the best altermagnet lies 45 meV per Ti higher. That compares the best order of each sort on the structure and k-points of the search's rougher runs, and so leaves out what each gains by relaxing.", "The remaining notes are on the crystal's structure and ground state.", "Without a U, the gap in r²SCAN of a compound with moments on an open d shell can be several times too narrow."]}}